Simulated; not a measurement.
{"formula": "Ba6RuAg", "space_group": "P-31c", "property": "Mössbauer parameters", "of": {"nucleus": "99Ru"}, "method": {"name": "r²SCAN", "program": "dft", "known_error": "These runs use the DFT code's usual PAW data, as the ground state did."}, "notes": ["The parameters are for atoms at rest. Velocities are for the γ ray of 89.4 keV. The coupling is eQVzz, for the excited level's tabulated quadrupole moment Q of +231 mb (Stone, IAEA, INDC(NDS)-0833, 2021).", "The hyperfine field rests on the calculated magnetic order, leaves out its orbital and dipolar parts, which can be as large, and isn't given as a value. In our tests on two oxides, with parallel spins, it was 0.9 and 2.9 times the measured one.", "The isomer shift is against Ru metal, from the density at the nucleus by a straight line that is fitted to the measured shifts of 11 sites. Four of those are complex ions, which we calculated in salts of our own choice. We haven't compared this nucleus's calculated couplings with measured ones.", "The gradients are those of the magnetic state, whose order, uneven filling of the orbitals or slight distortion can give a site a gradient or an asymmetry that the structure's symmetry forbids.", "The remaining notes are on the crystal's structure and ground state.", "r²SCAN can give a metal moments that are too large, or that the real one lacks, and can choose the wrong order."], "structure": {"cell": {"a": 7.817, "c": 15.313}, "sites": [["Ba", "12i", 0.0033, 0.3152, 0.6156], ["Ru", "2b", 0, 0, 0], ["Ag", "2c", "1/3", "2/3", 0.25]], "relaxed_in": "r²SCAN", "starting_structure": "a calculated one from the Alexandria database"}, "values": {"sites": {"Ru": {"isomer_shift_mm_per_s": 0.13, "quadrupole_coupling_mm_per_s": 0.01, "Vzz_1e21_V_per_m2": 0.129, "asymmetry": 0, "Vzz_axis": "along c", "contact_hyperfine_field_T": null}}}, "ground_state": {"method": "r²SCAN", "program": "dft", "energy_above_hull_meV_per_atom": null, "magnetic_order": "ferromagnetic"}, "notes_on_the_results": {"notes": ["At Ru the calculation gives a contact hyperfine field of −5.4 T, counted as positive along the crystal's net spin moment.", "The remaining notes are on the crystal's structure and ground state.", "We don't give the energy above the hull, which is in doubt."]}, "run_times": {"this_property": ["r²SCAN single point with electric field gradients (16 atoms, 320 k-points, spin-polarised): 5.0 min on 16 vCPUs (Intel Xeon).", "r²SCAN single point with electric field gradients on a coarser k-mesh as a check (16 atoms, 150 k-points, spin-polarised): 2.2 min on 16 vCPUs (Intel Xeon).", "Together these used 1.9 vCPU-hours."]}}